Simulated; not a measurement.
{"formula": "Ge2SiO6", "space_group": "C2/c", "property": "lattice thermal conductivity", "of": {"temperature_K": 600}, "method": {"name": "the phonons' Boltzmann equation by relaxation times, with three-phonon and isotope scattering, and wave-like tunnelling between branches, on forces from r²SCAN", "program": "The DFT code and phono3py 4.13, with our own scripts for the force constants", "known_error": "In our tests near 300 K, some in PBEsol, crystals that were too anharmonic for this method or had imaginary modes came out at 0.3 to 4 times the measured value."}, "notes": ["Ge and Si are ordered here on sites with like surroundings, over which a real sample may mix them at random. The conductivity is the ordered model's. Scattering by disorder is left out, so the disordered alloy's may be several times lower, above all where it mixes unlike masses.", "An element's sites are numbered in the order in which the structure lists them.", "Wavevectors q are in the reciprocal axes of the conventional cell.", "The remaining notes are on the crystal's structure and ground state.", "The crystal's structure is within 0.1 Å of space group Ibam.", "The gap in r²SCAN is typically 20 to 30% too narrow, by our tests."], "caution": "Some of these results are doubtful; see the notes after them.", "values": {"conductivity_W_per_m_K": null}, "structure": {"cell": {"a": 10.689, "b": 11.198, "c": 5.162, "beta": 118.77}, "sites": [["Ge", "8f", 0.2495, 0.0839, 0.378], ["Si", "4e", 0, 0.2509, 0.25], ["O", "8f", 0.0983, 0.3329, 0.537], ["O", "8f", 0.0989, 0.169, 0.1604], ["O", "8f", 0.2485, 0.0496, 0.7076]], "relaxed_in": "r²SCAN", "starting_structure": "a calculated one from the Alexandria database"}, "ground_state": {"method": "r²SCAN", "program": "dft", "energy_above_hull_meV_per_atom": 76, "magnetic_order": "none"}, "notes_on_the_results": {"notes": ["The conductivity isn't settled, since the fitted force constants give imaginary phonons, among them one of 15i cm⁻¹ at q = (0, 1/5, 0) (in the Brillouin zone of C2/c), with 65% of its kinetic energy on O (27% on O2 and 26% on O1) and 30% on Ge, so the crystal may be unstable at 0 K in this method, though the error from the fit or the k-points can be as large in a soft mode.", "With the imaginary modes simply left out, phono3py gives 2.0 W/(m K) at 600 K, as a mean over directions, with principal values from 1.2 to 2.9. That is by relaxation times and tunnelling, and without four-phonon scattering. It may be far off, and counts as no value. In our test in DFT, five real crystals with modes of up to 110i cm⁻¹ came out at 0.3 to 1.9 times their measured conductivities.", "In its harmonic spectrum, by frozen waves, a mode at Γ or on the zone's boundary is too soft, beside the calculation's noise, to be sure of its frequency or that it's real."]}, "run_times": {"this_property": ["Drawing of randomly displaced supercells: 2 s on 4 vCPUs (AMD EPYC).", "r²SCAN single point, 74 runs: from 7 s (72 atoms, 4 k-points) to 22 s (90 atoms, 2×2×2 k-mesh) on 16 vCPUs (AMD EPYC), summing to 16 min.", "r²SCAN single point, 8 runs (54 atoms): from 16 s (4 k-points) to 31 s (6 k-points) on 4 vCPUs (AMD EPYC), summing to 3.1 min.", "r²SCAN DFPT permittivity and Born charges with their ground state (18 atoms, 45 k-points, further k-points of its own for the field's response): 22 s on 16 vCPUs (AMD EPYC).", "phono3py, harmonic phonons, after a fit of force constants to given forces (18 atoms, 450 q-points): 2.1 min on 16 vCPUs (AMD EPYC).", "phono3py, phonon Boltzmann transport by relaxation times with three-phonon scattering, after a fit of force constants to given forces (18 atoms, 450 q-points): 4.8 min on 16 vCPUs (AMD EPYC).", "Together these used 6.5 vCPU-hours."]}}